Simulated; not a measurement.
{"formula": "URu2Si2", "space_group": "I4/mmm", "property": "a calculation that gave no result", "of": "the optical frequencies, with the atoms that move in each", "method": {"name": "lattice dynamics at Γ, starting from the crystal as relaxed in rev-vdW-DF2", "program": "VASP 6.6.1", "in_general": "The harmonic frequencies at the zone centre of the primitive cell are calculated in the ground state's own method and magnetic order, for a metal or an insulator. They leave out the longitudinal shift, anharmonicity and the rest of the zone, so they can't show that a crystal is stable. Against 15 or more crystals' measurements, r²SCAN's and HSE06's highest frequency was typically 2 or 3% off, more if soft. Our DFT code gives the force constants, or VASP the forces on displaced atoms, from which our own scripts take them. The scripts impose the crystal's symmetry and the acoustic sum rule, and find the modes."}, "notes": ["Its times may leave out other runs that it had begun."], "structure": {"cell": {"a": 4.136, "c": 9.516}, "sites": [["U", "2a", 0, 0, 0], ["Ru", "4d", 0, 0.5, 0.25], ["Si", "4e", 0, 0, 0.3738]], "relaxed_in": "rev-vdW-DF2", "starting_structure": "a measured one from the Crystallography Open Database"}, "notes_on_the_results": {"notes": ["The electrons settled in another magnetic state."]}, "run_times": {"this_calculation": ["VASP, rev-vdW-DF2 forces in one displaced cell for Γ phonons (10 atoms, 576 k-points, spin-polarised): 49 min on 16 vCPUs (AMD EPYC)."]}}